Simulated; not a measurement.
{"formula": "CaNi2O3(O2)", "space_group": "Pmmn", "property": "lattice thermal conductivity", "of": {"temperature_K": 600}, "method": {"name": "the phonons' Boltzmann equation with three-phonon, four-phonon and isotope scattering but none by spins, and wave-like tunnelling between branches, on forces from r²SCAN+U", "program": "The DFT code, phono3py 4.13 and FourPhonon 1.3, with our own scripts for the force constants", "known_error": "In our test of r²SCAN near 300 K on 7 crystals with such strongly damped phonons, it was typically a factor of 1.4 from the measured value, and mostly too low. None of those was a metal or a magnet, or held hydrogen."}, "notes": ["The crystal is taken as perfectly ordered, and any mixing of its elements on one kind of site, as in a solid solution, would usually lower the conductivity, and greatly if their masses differ widely.", "The conductivity is a mean over directions, for the perfect lattice as it is at 0 K, whether or not that survives to this temperature.", "The strongest bonds set the cubic forces' share, which says little of a loosely held atom.", "The carriers' medians are weighted by the heat that each mode carries, and that of the free path needn't be the product of the other two. These medians follow whichever modes still carry the heat, so more scattering can raise them.", "The carriers' speed along a direction is only its part that way, and the figures that name no direction are of the mean.", "Branches are counted from the lowest at each wavevector.", "The phonons' mesh has 385 wavevectors, and a listed mode's share of the heat is that of all its equivalent wavevectors together. The modes nearest Γ also stand for the longer waves that the mesh misses, so their shares, and those of the lowest frequencies, depend on the mesh. The four-phonon rates are sampled at random, so the lifetime and share of a mode that is scattered mostly that way can be far off.", "Tunnelling between branches is in the conductivity, and is left out of the shares of the heat and of the medians.", "The grains' walls are taken to scatter every phonon. The values by axis within one grain have the bulk crystal's tunnelling.", "An element's sites are numbered in the order in which the structure lists them.", "The heat capacity and the diffusivity too are the vibrations' alone.", "Wavevectors q are in the reciprocal axes of the conventional cell.", "The remaining notes are on the crystal's structure and ground state.", "In our tests on oxides, the gap in r²SCAN with a U missed measured ones by 0.5 eV on average, and was about as often too wide as too narrow.", "r²SCAN+U can choose the wrong magnetic order, or give one to a crystal that really has none."], "caution": "Some of these results are doubtful; see the notes after them.", "structure": {"origin_choice": 2, "cell": {"a": 3.633, "b": 10.413, "c": 5.433}, "sites": [["Ca", "2a", 0.25, 0.25, 0.0584], ["Ni", "4e", 0.25, 0.6002, 0.5134], ["O", "2b", 0.25, 0.75, 0.6811], ["O", "4e", 0.25, 0.068, 0.3955], ["O", "4e", 0.25, 0.6792, 0.1881]], "relaxed_in": "r²SCAN+U (U = 2.4 eV on Ni)", "starting_structure": "a calculated one from the Alexandria database"}, "values": {"conductivity_W_per_m_K": 4.4, "conductivity_by_axis_W_per_m_K": {"a": 5.4, "b": 5.8, "c": 2.0}, "isotopically_pure_conductivity_W_per_m_K": 4.5, "conductivity_in_100_nm_grains_W_per_m_K": 3.3, "conductivity_by_axis_within_one_100_nm_grain_W_per_m_K": {"a": 4.5, "b": 3.9, "c": 1.6}, "frequency_below_which_heat_is_carried_in_100_nm_grains_cm-1": {"50%": 88, "90%": 288}, "percent_of_heat_by_the_lowest_three_branches_in_100_nm_grains": 45, "lattice_thermal_diffusivity_mm2_per_s": 1.5, "isochoric_heat_capacity_MJ_per_m3_K": 2.98, "heat_carriers": {"median_free_path_nm": 20, "median_speed_km_per_s": 3.5, "median_lifetime_ps": 4.6, "percent_of_heat_capacity_that_carries_half_the_heat": 0.61}, "heat_carriers_along_the_best_direction": {"median_speed_km_per_s": 3.3, "median_lifetime_ps": 11, "percent_of_heat_capacity_that_carries_half_the_heat": 0.18}, "heat_carriers_along_the_worst_direction": {"median_speed_km_per_s": 2.3, "median_lifetime_ps": 5.0, "percent_of_heat_capacity_that_carries_half_the_heat": 0.26}, "frequency_below_which_heat_is_carried_cm-1": {"50%": 76, "90%": 225}, "percent_of_heat_by_frequency_cm-1": {"0 to 50": 32, "50 to 100": 36, "100 to 150": 13, "150 to 200": 7, "200 to 250": 4, "250 to 300": 2, "300 to 350": 2, "over 350": 4}, "percent_of_heat_by_branch": {"1": 13, "2": 24, "3": 20, "4": 11, "5": 6, "6": 4, "7 to 48": 22}, "modes_that_carry_the_most_heat": [{"branch": 2, "at": "q = (0, 1/5, 0)", "equivalent_wavevectors": 2, "frequency_cm-1": 25, "speed_km_per_s": 3.9, "lifetime_ps": 120, "percent_of_heat": 6.6}, {"branch": 3, "at": "q = (0, 1/5, 0)", "equivalent_wavevectors": 2, "frequency_cm-1": 43, "speed_km_per_s": 6.3, "lifetime_ps": 41, "percent_of_heat": 5.8}, {"branch": 2, "at": "q = (0, 1/5, 1/7)", "equivalent_wavevectors": 4, "frequency_cm-1": 41, "speed_km_per_s": 4.0, "lifetime_ps": 26, "percent_of_heat": 3.5}, {"branch": 4, "at": "q = (1/11, 1/5, 0)", "equivalent_wavevectors": 4, "frequency_cm-1": 76, "speed_km_per_s": 7.0, "lifetime_ps": 8.3, "percent_of_heat": 3.4}, {"branch": 1, "at": "q = (0, 1/5, 1/7)", "equivalent_wavevectors": 4, "frequency_cm-1": 33, "speed_km_per_s": 3.3, "lifetime_ps": 26, "percent_of_heat": 2.5}, {"branch": 2, "at": "q = (1/11, 0, 0)", "equivalent_wavevectors": 2, "frequency_cm-1": 32, "speed_km_per_s": 3.7, "lifetime_ps": 34, "percent_of_heat": 2.4}, {"branch": 3, "at": "q = (1/11, 0, 0)", "equivalent_wavevectors": 2, "frequency_cm-1": 66, "speed_km_per_s": 7.6, "lifetime_ps": 7.4, "percent_of_heat": 2.3}, {"branch": 4, "at": "q = (1/11, 1/5, 1/7)", "equivalent_wavevectors": 8, "frequency_cm-1": 87, "speed_km_per_s": 5.9, "lifetime_ps": 4.0, "percent_of_heat": 2.2}], "heat_capacity_weighted_anharmonic_linewidth_percent_of_frequency": 5.5, "that_linewidth_without_four_phonon_scattering_percent": 3.2, "cubic_forces_at_classical_thermal_displacements_percent_of_harmonic": 25, "four_phonon_percent_of_heat_carrying_phonons_scattering": 17, "tunnelling_percent_of_conductivity": 11}, "ground_state": {"method": "r²SCAN+U", "program": "dft", "energy_above_hull_meV_per_atom": 124, "magnetic_order": "antiferromagnetic"}, "notes_on_the_results": {"notes": ["The force constants were fitted to the forces in 46 randomly displaced supercells, without the long-range forces of Born charges, which couldn't be calculated.", "The forces are those of the antiferromagnetic state that was calculated, at 0 K. Its spins or orbitals then have less symmetry than the crystal, so the fit averages the force constants over their domains, and misses the harmonic forces by 1.8%. Heat that the spins carry is left out, and so is their scattering of phonons. That scattering would lower the lattice's part, above all where the spins are disordered. In our test at 300 K, MnF₂, MnO and MnTe, and NiO and Fe₂O₃ with a U, came out at 0.7 to 1.4 times their measured conductivities, but Cr₂O₃ at 3.4 times.", "The conductivity would be 22% higher without four-phonon scattering, and unchanged in the relaxation-time approximation.", "Our own correction for the longest sound waves, which phono3py's mesh samples poorly, gives 13% of the conductivity.", "Tunnelling isn't calculated again for the mean values without four-phonon scattering, with one isotope of each element and in grains, but is held at 0.48 W/(m K).", "By the fitted force constants, the lowest optical mode at Γ is 90 cm⁻¹, moving the atoms mostly along c, with 45% of its kinetic energy on Ni, 28% on Ca and 27% on O (14% on O3); and the lowest mode of the waves that double the cell, at q = (0, 1/2, 0), is 36 cm⁻¹, moving the atoms mostly along c, with 48% of its kinetic energy on Ni, 35% on O (14% on O2 and 13% on O3) and 17% on Ca. Under 40 cm⁻¹ the fit can be off by tens of cm⁻¹, and can hide a weak instability.", "At 600 K its phonons are strongly damped. Heat then also shifts their frequencies, which is left out, and can change the value by a third or more.", "A separate calculation of its harmonic spectrum, by frozen waves, found no imaginary mode at its own wavevectors."]}, "run_times": {"this_property": ["Drawing of randomly displaced supercells: 2 s on 4 vCPUs (AMD EPYC).", "r²SCAN+U single point, 48 runs (spin-polarised): from 2.4 min (96 atoms, 18 k-points) to 13 min (160 atoms, 16 k-points) on 16 vCPUs, summing to 5.2 h.", "r²SCAN+U single point, 2 runs (160 atoms, 48 k-points, spin-polarised): 14 to 21 min each on 32 vCPUs (AMD EPYC).", "PBEsol+U single point, 2 runs (32 atoms, 30 k-points, spin-polarised): 24 to 30 s each on 4 vCPUs (AMD EPYC).", "PBEsol+U single point (32 atoms, 240 k-points, spin-polarised): 40 s on 16 vCPUs (AMD EPYC).", "PBEsol+U search for the lowest filling of the orbitals (32 atoms, 9 k-points, spin-polarised, light settings): 2.0 min on 4 vCPUs (AMD EPYC).", "PBEsol+U relaxation (32 atoms, 96 k-points, spin-polarised, 7 steps): 46 s on 16 vCPUs (AMD EPYC).", "PBEsol+U single point with band energies, 3 runs (32 atoms, 240 k-points, spin-polarised): from 59 s (bands at 30 k-points) to 91 s (bands at 171 k-points) on 16 vCPUs (AMD EPYC), summing to 3.6 min.", "phono3py and FourPhonon, phonon Boltzmann transport with three-phonon scattering and randomly sampled four-phonon processes, after a fit of force constants to given forces (16 atoms, 385 three-phonon q-points): 3.8 min on 16 vCPUs (Intel Xeon).", "Together these used 105 vCPU-hours."]}}